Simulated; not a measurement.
{"formula": "Cu3Ni4NbO12", "space_group": "Cm", "property": "magnetic ground state among collinear orders", "method": {"name": "r²SCAN+U (U = 2.4 eV on Ni)", "program": "dft", "known_error": "On oxides and halides with a U in our tests, it told rightly whether a magnet has a net moment or is an antiferromagnet in 158 of 184, missed measured ordered moments by 0.3 μB on average, and gave an order to 10 of 11 that really have none. Its competing phases and elements may have used any of our builds. Put on one zero, their energies agreed within 0.13 meV per atom in nine of ten, but about one magnetic run in fifty ended in another state."}, "notes": ["The moments are spins alone, and a site's is that within a sphere whose radius is about 0.4 of its atom's shortest bond.", "A label such as Cu1 counts that element's sites, in the structure's order.", "The polarisation is averaged over about 0.1 eV.", "r²SCAN binds monovalent Cu in oxides too weakly against divalent Cu and the metal, by about 0.1 eV for each Cu atom in our test against measurement. So it makes Cu₂O unstable against CuO and Cu, though the real one is stable."], "caution": "Some of these results are doubtful; see the notes after them.", "structure": {"cell": {"a": 10.15, "b": 7.044, "c": 7.239, "beta": 133.8}, "sites": [["Cu", "2a", 0, 0, 0], ["Cu", "2a", 0.0122, 0, 0.5149], ["Cu", "2a", 0.5021, 0, 0.5104], ["Ni", "4b", 0.2486, 0.2605, 0.4953], ["Ni", "4b", 0.2577, 0.2526, 0.0174], ["Nb", "2a", 0.4519, 0, 0.9213], ["O", "2a", 0.3274, 0, 0.5351], ["O", "2a", 0.3527, 0, 0.1445], ["O", "2a", 0.6488, 0, 0.8783], ["O", "2a", 0.6907, 0, 0.5314], ["O", "4b", 0.0015, 0.2088, 0.8398], ["O", "4b", 0.0045, 0.2115, 0.1621], ["O", "4b", 0.2136, 0.1638, 0.7145], ["O", "4b", 0.3322, 0.3246, 0.3354]], "relaxed_in": "r²SCAN+U (U = 2.4 eV on Ni)", "starting_structure": "a calculated one from the Open Quantum Materials Database"}, "values": {"magnetic_order": "ferromagnetic", "kind_of_order_is_decided_in_this_method": true, "net_moment_μB_per_formula_unit": 6.0, "magnetisation_T": 0.37, "site_moments_μB": {"Cu1": 0.12, "Cu2": 0.07, "Cu3": 0.21, "Ni2": 1.36, "Ni1": 1.31}, "spin_polarisation_at_fermi_level_percent": 100, "whole_band_gap_of_the_insulating_spin_eV": 1.12, "list_of_orders": [{"order": "parallel spins", "energy_meV_per_magnetic_atom": 0}, {"order": "spins opposed in none of the Ni1–Ni1 pairs at 3.37 Å, none of the Ni1–Ni2 pairs at 3.52 Å, none of the Ni2–Ni2 pairs at 3.56 Å and all of the Ni1–Ni2 pairs at 3.60 Å", "energy_meV_per_magnetic_atom": 51}, {"order": "spins opposed in none of the Ni1–Ni1 pairs at 3.37 Å, all of the Ni1–Ni2 pairs at 3.52 Å, none of the Ni2–Ni2 pairs at 3.56 Å and none of the Ni1–Ni2 pairs at 3.60 Å", "energy_meV_per_magnetic_atom": 60}, {"order": "spins opposed in all of the Ni1–Ni1 pairs at 3.37 Å, none of the Ni1–Ni2 pairs at 3.52 Å, all of the Ni2–Ni2 pairs at 3.56 Å and all of the Ni1–Ni2 pairs at 3.60 Å", "energy_meV_per_magnetic_atom": 130}]}, "ground_state": {"method": "r²SCAN+U", "program": "dft", "energy_above_hull_meV_per_atom": 153}, "notes_on_the_results": {"notes": ["By their coarse meshes of k-points, the list's energies can be several meV off.", "The crystal's relaxation moved far from the starting structure.", "The crystal's relaxation began in space group Im-3 with 20 atoms in the primitive cell, and didn't keep that symmetry.", "The pairs that O bridges at over 140° are Ni–O–Ni at 3.67 Å (142°) and 3.74 Å (141°).", "This is the lowest state found from 17 collinear starts. The list's distances and energies, per Ni, are from rougher runs with fewer k-points, on the structure relaxed from parallel spins. With the two compared states relaxed and with the full k-points, the best other state lies 39 meV per Ni higher. The list leaves out further states, from +74 up.", "The best other state has relaxed into a structure that differs from the ground state's by a strain of up to 3.0% and shifts of up to 0.14 Å. A start with parallel spins that is relaxed from there reaches no clearly lower form.", "The electrons with a U may settle in several states, and this is the lowest that a search found in this cell.", "It is a half-metal, with its gap in the minority spin.", "The crystal comes out as a metal with its U, which suits insulators: a U favours moments, and an order of charges or orbitals that would open a gap can be missed."]}}